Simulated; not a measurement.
{"formula": "AcScUO6", "space_group": "P-31c", "property": "relaxed structure and formation energy", "method": {"name": "r²SCAN", "program": "dft", "known_error": "On compounds of Pa to Cm in our tests, with or without rVV10, it missed over 50 measured formation enthalpies by 0.07 to 0.08 eV per atom and 147 volumes by 2.2% on average."}, "notes": ["A learned potential took the relaxation's first steps, and DFT finished it. No distortion of lower symmetry was looked for, except any that an order of spins or orbitals brings, so the crystal may be unstable against one.", "The values with spin–orbit coupling rest on a further run, with no atom moved. All the others leave it out. With Pa to Cm we haven't tested the coupling's effect on the formation energy against measurement, and it can differ much between functionals and between programs.", "The hull is built from a list of measured and predicted phases of these elements, in the same method. Most of those were relaxed by a learned potential and then loosely by DFT, which in a few left the potential's cell as it was.", "In our tests the cohesive energies of 22 transition metals missed by 0.4 eV per atom on average, and a compound carries its elements' errors in proportion.", "In our tests the cohesive energies of Th to Cm missed by up to 1 eV per atom.", "Our list of phases has no other structure of this formula, so none was compared.", "Actinium and uranium have no stable isotopes, so this crystal is radioactive.", "Where empty 5f levels set the gap, that in r²SCAN can be far narrower than a hybrid functional's, and we haven't tested it against measurement.", "With spin–orbit coupling a gap in r²SCAN is usually too narrow, so it needn't be nearer the real one than the gap without."], "structure": {"cell": {"a": 5.606, "c": 10.471}, "sites": [["Sc", "2c", "1/3", "2/3", 0.25], ["Ac", "2b", 0, 0, 0], ["U", "2d", "2/3", "1/3", 0.25], ["O", "12i", 0.004, 0.3694, 0.6443]], "relaxed_in": "r²SCAN", "before_relaxation": {"source": "a calculated one from the Alexandria database", "space_group": "P-31c", "cell": {"a": 5.638, "c": 10.511}, "sites": [["Sc", "2c", "1/3", "2/3", 0.25], ["Ac", "2b", 0, 0, 0], ["U", "2d", "2/3", "1/3", 0.25], ["O", "12i", 0.0048, 0.3683, 0.644]]}}, "values": {"formation_energy_eV_per_atom": -3.631, "energy_above_hull_meV_per_atom": 0, "cohesive_energy_eV_per_atom": 6.97, "band_gap_eV": 2.38, "gap_is_direct": true, "least_direct_gap_eV": 2.38, "density_g_per_cm3": 7.06, "volume_Å3_per_atom": 15.83, "magnetic_order": "none", "formation_energy_with_spin_orbit_eV_per_atom": -3.659, "band_gap_with_spin_orbit_eV": 2.15, "least_direct_gap_with_spin_orbit_eV": 2.16, "dimensions_of_bonding": 3, "is_polar": false, "nearest_neighbours_Å": {"U–O": 2.08, "Sc–O": 2.11, "Ac–O": 2.55}, "neighbours": {"Sc": "6 O at 2.11 Å [ScO₆ octahedron, angles 78 to 95°]", "Ac": "6 O at 2.55 Å [AcO₆ octahedron]", "U": "6 O at 2.08 Å [UO₆ octahedron, angles 80 to 94°]", "O": "1 U at 2.08 Å, 1 Sc at 2.11 Å and 1 Ac at 2.55 Å"}, "shortest_distances_of_other_pairs_Å": {"Sc–U": 3.24}, "lowest_mixture_of_other_formulas": [{"formula": "Ac2UO6", "space_group": "Immm", "share_of_atoms": 0.5, "formation_energy_eV_per_atom": -3.62, "structure_is_by_analogy": true}, {"formula": "Sc2UO6", "space_group": "P4_2/mnm", "share_of_atoms": 0.5, "formation_energy_eV_per_atom": -3.62, "structure_is_from": "Alexandria"}], "energy_above_that_mixture_meV_per_atom": -11}, "notes_on_the_results": {"notes": ["Through its 6 O, Sc shares edges with 3 U, and corners with 6 Ac. Through its 6 O, Ac shares corners with 6 Sc and 6 U. Through its 6 O, U shares edges with 3 Sc, and corners with 6 Ac.", "The formation energy is relative to hcp Sc (ferromagnetic in r²SCAN, unlike the real metal; the moments lower that metal by about 40 meV per Sc atom), fcc Ac, α-U and O₂ molecules.", "The relaxed crystal is itself among the listed phases, one from Alexandria.", "No moments survive from a start with parallel spins.", "The band gap is direct, at Γ."]}, "run_times": {"relaxation_and_ground_state": ["The learned potential PET-OMat, first guess at the structure, which DFT may not use (18 atoms): 10 s on 4 vCPUs (AMD EPYC).", "r²SCAN single point, 3 runs (18 atoms): from 9 s (32 k-points) to 56 s (48 k-points, spin-polarised) on 4 vCPUs, summing to 92 s.", "r²SCAN relaxation (18 atoms, 48 k-points, 5 steps): 44 s on 4 vCPUs (AMD EPYC).", "r²SCAN single point with band energies, 2 runs (18 atoms, 48 k-points): 11 s (bands at 3 k-points) and 19 s (bands at 35 k-points) on 4 vCPUs (AMD EPYC).", "r²SCAN+SOC single point with band energies, 2 runs (18 atoms, 32 k-points): 41 s (bands at 7 k-points) and 2.0 min (with a search for the band edges over many further k-points) on 16 vCPUs.", "Together these used 54 vCPU-minutes."]}}